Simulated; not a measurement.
{"formula": "Y2RhAuC", "space_group": "P4/mmm", "property": "electric field gradients and quadrupole couplings", "method": {"name": "r²SCAN", "program": "dft", "known_error": "These runs use's own PAW data, which differ from the ground state's."}, "notes": ["The gradients are for atoms at rest. Vzz is the tensor's principal value of largest size. A coupling is the size of eQVzz/h, for the isotope's tabulated quadrupole moment Q (Stone, IAEA, INDC(NDS)-0833, 2021).", "Spin–orbit coupling is left out, which can move the gradients at and beside Au. In our tests it moved some heavy elements' by next to nothing, and Bi's in Bi₂Se₃ by over half."], "caution": "Some of these results are doubtful; see the notes after them.", "values": {"sites": {"Y": {"Vzz_1e21_V_per_m2": -14.0, "asymmetry": 0.35}, "Rh": {"Vzz_1e21_V_per_m2": -21.3, "asymmetry": 0.0}, "Au": {"Vzz_1e21_V_per_m2": -7.0, "asymmetry": 0.0, "Vzz_axis": "along c", "isotope": "197Au", "quadrupole_coupling_size_MHz": 92.6, "highest_NQR_line_MHz": 46.3}, "C": {"Vzz_1e21_V_per_m2": -2.81, "asymmetry": 0.0}}}, "structure": {"cell": {"a": 4.988, "c": 3.847}, "sites": [["Y", "2e", 0, 0.5, 0.5], ["Rh", "1a", 0, 0, 0], ["Au", "1c", 0.5, 0.5, 0], ["C", "1b", 0, 0, 0.5]], "relaxed_in": "r²SCAN", "starting_structure": "a calculated one from the Alexandria database"}, "ground_state": {"method": "r²SCAN", "program": "dft", "energy_above_hull_meV_per_atom": 14, "magnetic_order": "none"}, "notes_on_the_results": {"notes": ["By Löwdin's projections in the DFT code, Au's d orbitals hold 9.65 electrons, and dxy + dx²−y² − (dxz + dyz)/2 − dz² is +0.03, with z along the axis of Vzz. These counts move charge from anions to cations, so they compare only between sites with like neighbours, and to about 0.03 electron. A positive imbalance makes Vzz more positive, but uneven p orbitals, which aren't counted, often outweigh it.", "The gradient at Au is less sure than the known error says. Those of linear gold(I) were 11 to 38% too small, and those of square-planar gold(III) up to 1.9 mm/s off, most of all where the measured one is near zero.", "At Y, Rh and C, a coarser mesh of k-points may change the gradient by up to a quarter, or by 0.04 × 10²¹ V/m² where it is small."]}, "run_times": {"this_property": ["r²SCAN single point with electric field gradients (5 atoms, 4,032 k-points): 61 s on 4 vCPUs (Intel Xeon).", "r²SCAN single point with electric field gradients on a coarser k-mesh as a check (5 atoms, 1,944 k-points): 34 s on 4 vCPUs (Intel Xeon).", "r²SCAN single point (5 atoms, 882 k-points): 14 s on 4 vCPUs (AMD EPYC).", "Together these used 7.3 vCPU-minutes."]}}